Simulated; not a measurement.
{"formula": "MnRu3", "space_group": "Pmmn", "property": "Mössbauer parameters", "of": {"nucleus": "99Ru"}, "method": {"name": "r²SCAN", "program": "dft", "known_error": "In our tests its isomer shifts missed 11 measured ones by 0.06 mm/s on average, of a range of 1.9."}, "notes": ["The parameters are for atoms at rest. Velocities are for the γ ray of 89.4 keV. The coupling is eQVzz, for the excited level's tabulated quadrupole moment Q of +231 mb (Stone, IAEA, INDC(NDS)-0833, 2021). A site's number counts its element's sites in the structure's order.", "The hyperfine field rests on the calculated magnetic order, leaves out its orbital and dipolar parts, which can be as large, and isn't given as a value. In our tests on two oxides, with parallel spins, it was 0.9 and 2.9 times the measured one.", "The isomer shift is against Ru metal, from the density at the nucleus by a straight line that is fitted to the measured shifts of 11 sites. Four of those are complex ions, which we calculated in salts of our own choice. We haven't compared this nucleus's calculated couplings with measured ones.", "The gradients are those of the magnetic state, whose order, uneven filling of the orbitals or slight distortion can give a site a gradient or an asymmetry that the structure's symmetry forbids.", "The remaining notes are on the crystal's structure and ground state.", "r²SCAN can give a metal moments that are too large, or that the real one lacks, and can choose the wrong order."], "caution": "The crystal's structure or ground state is in some doubt; see the notes after the results.", "structure": {"origin_choice": 2, "cell": {"a": 4.287, "b": 5.358, "c": 4.67}, "sites": [["Mn", "2a", 0.25, 0.25, 0.1654], ["Ru", "2b", 0.25, 0.75, 0.1627], ["Ru", "4e", 0.25, 0.5009, 0.663]], "relaxed_in": "r²SCAN", "starting_structure": "a calculated one from the Alexandria database"}, "values": {"sites": {"Ru1": {"isomer_shift_mm_per_s": 0.02, "quadrupole_coupling_mm_per_s": -0.06, "Vzz_1e21_V_per_m2": -0.73, "asymmetry": 0.46, "Vzz_axis": "along a", "contact_hyperfine_field_T": null}, "Ru2": {"isomer_shift_mm_per_s": 0.03, "quadrupole_coupling_mm_per_s": 0.05, "Vzz_1e21_V_per_m2": 0.6, "asymmetry": 0.35, "Vzz_axis": "at 77° to its shortest bond (to Ru)", "contact_hyperfine_field_T": null}}, "mean_isomer_shift_mm_per_s": 0.03}, "ground_state": {"method": "r²SCAN", "program": "dft", "energy_above_hull_meV_per_atom": 49, "magnetic_order": "antiferromagnetic"}, "notes_on_the_results": {"notes": ["At Ru1 the calculation gives a contact hyperfine field of size 10.1 T.", "At Ru2 the calculation gives a contact hyperfine field of size 0.3 T.", "By Löwdin's projections, Ru1's d orbitals hold 7.25 electrons, and dxy + dx²−y² − (dxz + dyz)/2 − dz² is −0.01, with z along the axis of Vzz; Ru2's d orbitals hold 7.28 electrons, and dxy + dx²−y² − (dxz + dyz)/2 − dz² is −0.01, with z along the axis of Vzz. These counts move charge from anions to cations, so they compare only between sites with like neighbours, and to about 0.03 electron. A positive imbalance makes Vzz more positive, but uneven p orbitals, which aren't counted, often outweigh it.", "The remaining notes are on the crystal's structure and ground state.", "Another structure of this formula, one from the Materials Project in space group P6_3/mmc, lies 14 meV per atom below the crystal.", "The ground state leaves out spin–orbit coupling, which is strong on Ru, and can change or remove the moments, and with them the order and any gap."]}, "run_times": {"this_property": ["r²SCAN single point with electric field gradients, 2 runs (16 atoms, spin-polarised): 49 s (432 k-points) and 78 s (880 k-points) on 16 vCPUs (AMD EPYC).", "r²SCAN single point (16 atoms, 432 k-points, spin-polarised): 51 s on 16 vCPUs (AMD EPYC).", "Together these used 47 vCPU-minutes."]}}